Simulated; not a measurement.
{"formula": "C8H12FeK2N12", "space_group": "R-3", "property": "orbital make-up of the electronic states", "method": {"name": "r²SCAN+rVV10, with Löwdin's projections of the states", "program": "our DFT code", "known_error": "In our tests on 61 crystals, our DFT code and VASP agreed within 0.05 eV on a centre and 1 point on a share nine times in ten, but another choice of orbitals often changes a share by 10 to 60% of itself, and typically moves a centre by 0.1 eV, or by 0.3 for an early metal's d and 0.7 for a metal's p."}, "notes": ["Our DFT code projects the states on free atoms' orbitals, made orthogonal by Löwdin's method, and our own script averages over energy, so counts and shares are approximate.", "A shell's centre is the mean energy of the middle 80% of its filled states, over all its element's atoms, and its marks are the means around their 10% and 90% points. Its count includes its share of the bonds, so a formally empty shell has one too.", "Energies are from the valence-band top, and states are counted down to −12 eV, or −17 for K 3p. A shell may have gaps between its marks, so its centre is a mean and needn't be a level. Weight in a distant band can pull a mark far out, and the centre too.", "The shares of the highest filled and the lowest empty state are means over any states that are degenerate with them. Those within 0.3 eV can differ, since a flatter band nearby can outweigh that state.", "The rest of the states lies in shells that aren't named, such as most elements' outer s, or in no orbital, as between the atoms. Most metals' empty p shells aren't projected on, so their neighbours' counts and shares take in part of that weight.", "The remaining notes are on the crystal's structure and ground state.", "The gap in r²SCAN+rVV10 is typically 20 to 30% too narrow, by our tests."], "caution": "Some of these results are doubtful; see the notes after them.", "values": {"filled_shells": {"K 3p": {"electrons_per_atom": 6.0, "centre_eV": -12.35, "lower_mark_eV": -12.4, "upper_mark_eV": -12.3}, "Fe 3d": {"electrons_per_atom": 6.8, "centre_eV": -1.31, "lower_mark_eV": -5.3, "upper_mark_eV": 0.0}, "C 2p": {"electrons_per_atom": 2.3, "centre_eV": -4.34, "lower_mark_eV": -8.1, "upper_mark_eV": -2.4}, "N 2p": {"electrons_per_atom": 3.9, "centre_eV": -4.5, "lower_mark_eV": -9.6, "upper_mark_eV": -1.6}, "H 1s": {"electrons_per_atom": 0.5, "centre_eV": -8.48, "lower_mark_eV": -11.2, "upper_mark_eV": -7.1}}, "shares_within_0.3_eV_of_the_valence_band_top_percent": {"Fe 3d": 73, "N 2p": 26, "the rest": 1}, "shares_within_0.3_eV_of_the_conduction_band_bottom_percent": {"C 2p": 37, "N 2p": 30, "Fe 3d": 6, "H 1s": 1, "the rest": 26}, "shares_of_the_highest_filled_state_percent": {"Fe 3d": 73, "N 2p": 26, "the rest": 1}, "shares_of_the_lowest_empty_state_percent": {"C 2p": 34, "N 2p": 27, "Fe 3d": 11, "H 1s": 1, "the rest": 26}}, "structure": {"cell": {"a": 8.243, "c": 20.991}, "sites": [["K", "6c", 0, 0, 0.1787], ["Fe", "3a", 0, 0, 0], ["C", "6c", 0, 0, 0.4119], ["C", "18f", 0.0711, 0.2125, 0.9484], ["N", "18f", 0.0083, 0.5616, 0.4183], ["N", "18f", 0.0316, 0.1749, 0.4127], ["H", "18f", 0.0501, 0.5492, 0.0782], ["H", "18f", 0.0741, 0.8, 0.5956]], "relaxed_in": "r²SCAN+rVV10", "starting_structure": "a calculated one from the Materials Cloud three-dimensional crystals database, as copied in the data set Massive Atomic Diversity"}, "ground_state": {"method": "r²SCAN+rVV10", "program": "our DFT code", "energy_above_hull_meV_per_atom": 56, "magnetic_order": "none"}, "notes_on_the_results": {"notes": ["What a shell has below the lowest energy that is counted, as in the 2s bands of N, O and F, is left out, so its count can be short. That limit may run through a band here, so the marks and centres of H 1s may depend on it.", "The highest energy at which K 3p holds most of the states is −12.32 eV, and the next band begins 0.75 eV above that."]}, "run_times": {"this_property": ["Our DFT code, r²SCAN+rVV10 single point with density of states (35 atoms, 4×4×4 k-mesh, 8×8×8 k-mesh for the density of states): 50 s on 16 vCPUs (AMD EPYC)."]}}